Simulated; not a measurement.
{"title": "Ligand's removal by a hydrogen atom, on α-cristobalite SiO₂(101) with 4.9 single silanols per nm²: first AlMe₂(OiPr) monomer binds at O–H and loses Me as CH₄; and in this step an H atom takes the grafted group's OiPr, as iPrOH", "sort": "ligand's removal by a hydrogen atom", "process": "Steps of this sort occur in a plasma's half-cycle of atomic layer deposition. These molecules and this surface are one of many combinations that were calculated for comparison, and need not be a working process.", "equation": "O–AlMe(OiPr)* + H → O–AlMe* + iPrOH", "notation": "A star marks what is bound to the surface. The atoms before a grafted atom count the surface's hydrogens that its ligands have taken, and it may be bonded to more. Me is methyl and OiPr is isopropoxo.", "surface": "α-cristobalite SiO₂(101) with 4.9 single silanols per nm², carrying the product of O–H* + AlMe₂(OiPr) → O–AlMe(OiPr)* + CH₄. Its Al atom is bonded to one O and one OH of the face's own", "molecules": ["AlMe₂(OiPr), isopropoxodimethylaluminium (DMAI)", "H, hydrogen atom", "iPrOH, isopropanol"], "series": [{"series": "on several surfaces: first AlMe₂(OiPr) monomer binds at X–H and loses Me as CH₄; and in this step an H atom takes the grafted group's OiPr, as iPrOH", "what_changes": "the surface", "here": "α-cristobalite SiO₂(101) with 4.9 single silanols per nm²"}, {"series": "on α-cristobalite SiO₂(101) with 4.9 single silanols per nm²: first AlMe₂L binds at O–H and loses Me as CH₄; and in this step an H atom takes the grafted group's L, as HL", "what_changes": "the ligand L", "here": "OiPr"}, {"series": "on α-cristobalite SiO₂(101) with 4.9 single silanols per nm²: first AlMe₂(OiPr) monomer binds at O–H and loses Me as CH₄; and in this step an H atom takes the grafted group's L, as HL", "what_changes": "which ligand L reacts", "here": "OiPr"}], "method": {"slab": "The slab was cut from the bulk crystal, with two sheets of tetrahedra. Its lowest layers are held at the bulk's places, and their cut bonds are capped with H. Its top was annealed with the learned potential PET-MAD-S 1.6, and r²SCAN+rVV10 then chose among several forms. The cell has r²SCAN+rVV10's own lattice constants. For this record DFT relaxed all but the 40 held atoms of the slab's 127 (AlSi₃₂C₄H₂₅O₆₅), in a periodic cell of 12.86 by 12.86 Å at 99° (1.63 nm²) that is 25 Å high.", "dft": "Plane-wave PAW DFT in our DFT code, with a cutoff of 540 eV (around which the plane waves fade out), the Γ point alone, Gaussian smearing of 0.01 eV and a dipole correction. Each gas is one molecule in a box, at the same cutoff. Structures were converged on r²SCAN+rVV10's own forces, to 0.03 eV/Å unless a doubt says otherwise, by our optimiser, in which a learned potential only chooses the next point. Each energy is then a single point with a search for lower electronic states, magnetic ones included. The values in HSE06-D3(BJ), rev-vdW-DF2, RPBE and ωB97M-V are such single points on r²SCAN+rVV10's structures, and not those methods' own minima or saddles. RPBE has no dispersion term, so can put a state that dispersion binds, as it does a large adsorbed molecule, far too high.", "search": "The radical was set down by rule at the most open site, and the path was sought in DFT from there. A wider search, with a learned potential, gave no path that DFT followed without other bonds changing. Each saddle has a negative curvature in DFT, and was followed down on both sides. Another path, or another reaction altogether, may exist.", "zero_point_terms": "They are harmonic, from the vibrations of 20 atoms at and around the reacting bonds, with all the others held. Each is for r²SCAN+rVV10's own states, and needn't suit a method whose value is between others.", "warnings": "The optimiser's points go through the program's interface for dynamics, which can warn of a trajectory's energy whenever the search jumps to an unrelated structure. A real change of electronic state at a given structure shows against its single point, and is then listed as a doubt."}, "known_errors": ["This sort of step hasn't been checked against measurements. Where 17 of our saddles' energies from the gas were set against experiments, mostly for small molecules on silicon and metals, r²SCAN+rVV10 was off by 0.38 eV on average (70% of their mean size), and too low in 16. On the same structures the error was 0.30 eV (55%) in rev-vdW-DF2, 0.28 eV (51%) in RPBE.", "On our structures, mostly of non-metals, VASP's single points repeated 133 of r²SCAN+rVV10's barriers to 0.008 eV on average (1% of their mean size), and 159 reaction energies to 0.012 eV (1%). A finer k-mesh moved such values by under 0.01 eV on average (under 1%), and by 0.17 eV at most.", "Energies are electronic ones, extrapolated to no smearing, with no zero-point, thermal or entropy terms and no spin–orbit coupling. They hold for this slab and coverage, and the slab's size wasn't varied for this case."], "reacting_bonds": {"site_and_mechanism": "at the ligand's O", "bonds_to_form": ["H128–O120"], "bonds_free_to_break_or_stay": ["Al112–O120"]}, "outcome": "One saddle was found on the path. The path's largest rise is from the path's start to the products apart.", "values": [{"quantity": "barrier", "definition": "The energy of the saddle less that of the path's start. That minimum lies above the reactants apart in ωB97M-V, so there the rise from the gas is larger.", "eV": {"r²SCAN+rVV10": 0.86, "HSE06-D3(BJ)": 0.85, "rev-vdW-DF2": 0.68, "RPBE": 0.68, "ωB97M-V": 0.93}, "agreement": "The slab's 4 methods with dispersion span 0.25 eV, or 29% of r²SCAN+rVV10's value.", "zero_point_term_to_add_eV": {"r²SCAN+rVV10": 0.18}}, {"quantity": "saddle's energy from the gas", "definition": "The energy of the saddle less that of the reactants apart. It's negative where the saddle lies below the gas's level.", "eV": {"r²SCAN+rVV10": 0.77, "HSE06-D3(BJ)": 0.84, "rev-vdW-DF2": 0.6, "RPBE": 0.77, "ωB97M-V": 0.97}, "agreement": "The slab's 4 methods with dispersion agree on the sign, and span 0.37 eV, or 48% of r²SCAN+rVV10's value. RPBE, without dispersion, has the same sign as r²SCAN+rVV10.", "zero_point_term_to_add_eV": {"r²SCAN+rVV10": 0.21}}, {"quantity": "reverse barrier", "definition": "The energy of the saddle less that of the path's end.", "eV": {"r²SCAN+rVV10": 0.46, "HSE06-D3(BJ)": 0.53, "rev-vdW-DF2": 0.46, "RPBE": 0.54, "ωB97M-V": 0.4}, "agreement": "The slab's 4 methods with dispersion span 0.13 eV, or 28% of r²SCAN+rVV10's value.", "zero_point_term_to_add_eV": {"r²SCAN+rVV10": -0.06}}, {"quantity": "largest rise", "definition": "Each method's own largest rise from one state to a later one, between the reactants and the products, among the states that it calculated. In r²SCAN+rVV10 it's from the path's start to the products apart.", "eV": {"r²SCAN+rVV10": 1.08, "HSE06-D3(BJ)": 1.01, "rev-vdW-DF2": 0.86, "RPBE": 0.77, "ωB97M-V": 1.23}, "agreement": "The slab's 4 methods with dispersion span 0.37 eV, or 34% of r²SCAN+rVV10's value.", "zero_point_term_to_add_eV": {"r²SCAN+rVV10": 0.2}}, {"quantity": "adsorption energy", "definition": "The energy of the path's start less that of the reactants apart. It's negative where the gas binds, before it reacts. That state is only where the aimed path led.", "eV": {"r²SCAN+rVV10": -0.09, "HSE06-D3(BJ)": -0.02, "rev-vdW-DF2": -0.08, "RPBE": 0.09, "ωB97M-V": 0.04}, "agreement": "The slab's 4 methods with dispersion disagree on the sign, and span 0.13 eV. RPBE, without dispersion, has the opposite sign to r²SCAN+rVV10.", "zero_point_term_to_add_eV": {"r²SCAN+rVV10": 0.02}}, {"quantity": "reaction energy", "definition": "The energy of the products apart less that of the reactants apart. It's negative where the step releases energy. The surface after was relaxed from this path's end, and may not be in its lowest form.", "eV": {"r²SCAN+rVV10": 0.99, "HSE06-D3(BJ)": 0.99, "rev-vdW-DF2": 0.77, "RPBE": 0.2, "ωB97M-V": 1.23}, "agreement": "The slab's 4 methods with dispersion agree on the sign, and span 0.46 eV, or 46% of r²SCAN+rVV10's value. RPBE, without dispersion, has the same sign as r²SCAN+rVV10.", "zero_point_term_to_add_eV": {"r²SCAN+rVV10": 0.22}}, {"quantity": "reaction energy before anything leaves", "definition": "The energy of the path's end less that of the reactants apart.", "eV": {"r²SCAN+rVV10": 0.31, "HSE06-D3(BJ)": 0.31, "rev-vdW-DF2": 0.13, "RPBE": 0.23, "ωB97M-V": 0.57}, "agreement": "The slab's 4 methods with dispersion agree on the sign, and span 0.44 eV, or 142% of r²SCAN+rVV10's value. RPBE, without dispersion, has the same sign as r²SCAN+rVV10.", "zero_point_term_to_add_eV": {"r²SCAN+rVV10": 0.27}}, {"quantity": "desorption energy of what leaves", "definition": "The energy of the products apart less that of the path's end. It includes the surface's relaxation afterwards, and no barrier to it was searched for.", "eV": {"r²SCAN+rVV10": 0.68, "HSE06-D3(BJ)": 0.68, "rev-vdW-DF2": 0.64, "RPBE": -0.03, "ωB97M-V": 0.65}, "agreement": "The slab's 4 methods with dispersion agree on the sign, and span 0.04 eV, or 6% of r²SCAN+rVV10's value.", "zero_point_term_to_add_eV": {"r²SCAN+rVV10": -0.04}}], "rate_constants": {"about": "log₁₀ of rates in s⁻¹ over one saddle at one site, by harmonic transition-state theory. Each takes its method's energies, and r²SCAN+rVV10's quantum vibrations of the atoms that the zero-point terms cover, with those under 50 cm⁻¹ raised to that. The spread is that of the methods with dispersion. It isn't the whole error, since tunnelling, other paths, anharmonic motion and the other atoms' entropy are left out. None is given where a barrier is too low for the theory, or from a molecule that the method binds by under 3kT. They haven't been checked against measurements, and aren't rates of growth or etching.", "tables": [{"of": "From the gas over the saddle. It's for a free site and an ideal gas at 1 Torr, and holds while adsorbed molecules mostly desorb again. None is given where they would mostly fill the site. The products lie above this saddle, so the whole step can be far slower.", "rates": [{"celsius": 100, "log10_per_second": {"r²SCAN+rVV10": -7.6, "HSE06-D3(BJ)": -8.5, "rev-vdW-DF2": -5.3, "RPBE": -7.5, "ωB97M-V": -10.3}, "spread_in_decades": 5.0}, {"celsius": 200, "log10_per_second": {"r²SCAN+rVV10": -4.9, "HSE06-D3(BJ)": -5.6, "rev-vdW-DF2": -3.0, "RPBE": -4.9, "ωB97M-V": -7.0}, "spread_in_decades": 4.0}, {"celsius": 300, "log10_per_second": {"r²SCAN+rVV10": -3.2, "HSE06-D3(BJ)": -3.7, "rev-vdW-DF2": -1.6, "RPBE": -3.1, "ωB97M-V": -4.9}, "spread_in_decades": 3.3}, {"celsius": 400, "log10_per_second": {"r²SCAN+rVV10": -1.9, "HSE06-D3(BJ)": -2.4, "rev-vdW-DF2": -0.6, "RPBE": -1.9, "ωB97M-V": -3.4}, "spread_in_decades": 2.8}]}, {"of": "Backwards from the path's end over the saddle. The molecule can desorb instead, so this doesn't rank gases by how readily they react.", "rates": [{"celsius": 100, "log10_per_second": {"r²SCAN+rVV10": 7.3, "HSE06-D3(BJ)": 6.4, "rev-vdW-DF2": 7.2, "RPBE": null, "ωB97M-V": 8.2}, "spread_in_decades": 1.8}, {"celsius": 200, "log10_per_second": {"r²SCAN+rVV10": 8.5, "HSE06-D3(BJ)": 7.8, "rev-vdW-DF2": 8.5, "RPBE": null, "ωB97M-V": 9.2}, "spread_in_decades": 1.4}, {"celsius": 300, "log10_per_second": {"r²SCAN+rVV10": 9.3, "HSE06-D3(BJ)": 8.7, "rev-vdW-DF2": 9.3, "RPBE": null, "ωB97M-V": 9.9}, "spread_in_decades": 1.2}, {"celsius": 400, "log10_per_second": {"r²SCAN+rVV10": 9.8, "HSE06-D3(BJ)": 9.3, "rev-vdW-DF2": 9.8, "RPBE": null, "ωB97M-V": 10.3}, "spread_in_decades": 1.0}]}]}, "states": {"about": "All of these are r²SCAN+rVV10's, unless a key names another method. An atom's number is its place in the cell, and a bonded neighbour is any atom within about 1.3 times the sum of the covalent radii, which at a saddle can be a mere contact. Energies count from the surface before the step, with any arriving gas far away. An imaginary wavenumber is from DFT's curvature along a direction that the optimiser's model gave, so its size is a lower limit. Stiff vibrations are the harmonic ones above 1300 cm⁻¹, of the atoms around the reacting bonds alone. Atoms' moments are Hirshfeld's. A slab's gap and edges are those of the whole thin slab at its k-points, surface states and underside included, so they aren't the material's own. Where a molecule has no bound empty level, its LUMO is a state of its box. The dipole is the whole cell's, and is positive where its positive end is on top.", "in_order": [{"state": "the surface before the step", "is": "a minimum", "lengths_Å": {"Al112–O120": 1.74}, "bonded_neighbours_Å": {"Al112": "O98 1.73, O120 1.74, O104 1.99, C113 1.94", "O120": "C118 1.43, Al112 1.74"}, "bader_charges_e": {"Al112": 2.52, "O120": -1.39}, "gap_eV": {"r²SCAN+rVV10": 5.28, "HSE06-D3(BJ)": 6.23}, "band_edges_from_the_vacuum_eV": {"r²SCAN+rVV10": {"highest_filled": -6.73, "lowest_empty": -1.45}, "HSE06-D3(BJ)": {"highest_filled": -7.49, "lowest_empty": -1.26}}, "dipole_e_Å": 0.06}, {"state": "the arriving gas", "is": "an atom of H", "bonded_neighbours_Å": {"H128": "none"}, "bader_charges_e": {"H128": 0.0}, "moments_muB": {"molecule": 1.0, "H128": 1.0}}, {"state": "the path's start", "is": "a minimum", "energy_eV": -0.09, "lengths_Å": {"H128–O120": 2.59, "Al112–O120": 1.74}, "bonded_neighbours_Å": {"Al112": "O98 1.73, O120 1.74, O104 1.99, C113 1.94", "O120": "C118 1.43, Al112 1.74", "H128": "none"}, "bader_charges_e": {"Al112": 2.52, "O120": -1.38, "H128": -0.01}, "moments_muB": {"cell": 1.0, "H128": 0.83}, "gap_eV": {"r²SCAN+rVV10": 3.77, "HSE06-D3(BJ)": 5.61}, "dipole_e_Å": 0.04}, {"state": "the saddle", "is": "a saddle", "energy_eV": 0.77, "lengths_Å": {"H128–O120": 1.02, "Al112–O120": 2.22}, "angles_deg": {"Al112–O120–H128": 72}, "imaginary_wavenumber_per_cm": 88, "bonded_neighbours_Å": {"Al112": "O98 1.74, O104 2.18, O120 2.22, C113 1.96", "O120": "H128 1.02, C118 1.49, Al112 2.22", "H128": "O120 1.02"}, "bader_charges_e": {"Al112": 2.0, "O120": -1.25, "H128": 0.41}, "moments_muB": {"cell": 1.0, "Al112": 0.45, "H128": 0.17, "O120": 0.13}, "gap_eV": {"r²SCAN+rVV10": 1.62, "HSE06-D3(BJ)": 1.98}, "dipole_e_Å": 0.1}, {"state": "the path's end", "is": "a minimum", "energy_eV": 0.31, "lengths_Å": {"H128–O120": 0.99, "Al112–O120": 3.5}, "bonded_neighbours_Å": {"Al112": "O98 1.74, O104 2.03, C113 1.96", "O120": "H128 0.99, C118 1.44", "H128": "O120 0.99"}, "bader_charges_e": {"Al112": 1.8, "O120": -1.15, "H128": 0.5}, "moments_muB": {"cell": 1.0, "Al112": 0.55, "H128": 0.12}, "gap_eV": {"r²SCAN+rVV10": 2.24, "HSE06-D3(BJ)": 2.56}, "dipole_e_Å": -0.04}, {"state": "the surface after the step", "is": "a minimum", "stiff_vibrations_per_cm": [1441, 1450, 3001, 3078, 3101, 3688], "bonded_neighbours_Å": {"Al112": "O98 1.74, O104 2.03, C113 1.95"}, "bader_charges_e": {"Al112": 1.77}, "moments_muB": {"cell": 1.0, "Al112": 0.6, "H109": 0.11}, "gap_eV": {"r²SCAN+rVV10": 2.17, "HSE06-D3(BJ)": 2.52}, "band_edges_from_the_vacuum_eV": {"r²SCAN+rVV10": {"highest_filled": -4.49, "lowest_empty": -2.32}, "HSE06-D3(BJ)": {"highest_filled": -4.81, "lowest_empty": -2.28}}, "dipole_e_Å": -0.12}, {"state": "the leaving gas", "is": "a molecule of C₃H₈O", "lengths_Å": {"H128–O120": 0.96}, "bonded_neighbours_Å": {"O120": "H128 0.96, C118 1.43", "H128": "O120 0.96"}, "bader_charges_e": {"O120": -1.11, "H128": 0.55}, "homo_lumo_gap_eV": {"r²SCAN+rVV10": 6.3, "HSE06-D3(BJ)": 6.89}}]}, "structures": {"about": "Positions in Å of the reacting groups and the atoms that hold them, with the vacuum along +z. The slab is periodic in its plane, so two bonded atoms may be printed a cell apart. The minima and saddles are r²SCAN+rVV10's.", "the path's start": "O98 1.61 11.27 13.83; O104 4.57 11.53 14.09; Al112 2.81 11.63 15.02; C113 3.15 10.33 16.43; C117 2.65 14.60 17.39; C118 3.54 14.03 16.30; C119 4.34 15.11 15.59; O120 2.73 13.34 15.35; H121 3.24 15.13 18.14; H122 2.09 13.81 17.89; H123 1.93 15.31 16.95; H124 4.24 13.31 16.76; H125 4.97 14.68 14.81; H126 3.67 15.84 15.13; H127 4.99 15.63 16.29; H128 0.50 12.36 16.22", "the saddle": "O98 1.64 11.29 13.85; O104 4.56 11.60 14.17; Al112 2.67 11.36 15.24; C113 3.39 9.73 16.06; C117 3.02 15.67 16.77; C118 3.78 14.45 16.31; C119 4.91 14.78 15.38; O120 2.84 13.55 15.59; H121 3.67 16.31 17.36; H122 2.16 15.39 17.40; H123 2.65 16.24 15.92; H124 4.14 13.88 17.17; H125 5.52 13.90 15.16; H126 4.53 15.19 14.44; H127 5.56 15.53 15.83; H128 2.18 13.17 16.27", "the path's end": "O98 1.61 11.23 13.87; O104 4.60 11.43 14.06; Al112 2.84 11.37 15.09; C113 3.17 9.75 16.13; C117 3.38 16.89 16.31; C118 3.77 15.43 16.40; C119 4.82 15.04 15.38; O120 2.56 14.67 16.22; H121 4.25 17.52 16.51; H122 2.61 17.13 17.04; H123 3.01 17.13 15.31; H124 4.14 15.22 17.41; H125 5.11 13.99 15.50; H126 4.44 15.19 14.37; H127 5.72 15.65 15.50; H128 2.79 13.71 16.13"}, "run_times": ["search for the lowest product with the learned potential PET-MAD and D3(BJ), 2 runs (128 to 132 atoms): 468 to 746 s each on 16 vCPUs (AMD EPYC, Intel Xeon).", "first guesses at the step's saddles with the learned potential PET-MAD and D3(BJ) (132 atoms): 565 s on 16 vCPUs (AMD EPYC).", "relaxations with a learned potential, and not DFT (127 atoms): 65 s on one shared H100.", "checks of the proposed structures with the learned potential PET-MAD and D3(BJ) (132 atoms): 47 s on 8 vCPUs (Intel Xeon).", "r²SCAN+rVV10 relaxation in our DFT code, with the learned potential PET-MAD choosing the steps, 9 runs (112 to 127 atoms): 32 to 1,263 s each on 16 vCPUs (AMD EPYC, Intel Xeon).", "r²SCAN+rVV10 single point in our DFT code, with a search for lower electronic states, 12 runs (112 to 128 atoms): 43 to 194 s each on 16 vCPUs (AMD EPYC, Intel Xeon).", "r²SCAN+rVV10 relaxation of a molecule in our DFT code, with the learned potential PET-MAD choosing the steps, 4 runs (1 to 20 atoms): 20 to 49 s each on 8 vCPUs (AMD EPYC, Intel Xeon).", "r²SCAN+rVV10 single point of a molecule in our DFT code, with a search for lower electronic states, 4 runs (1 to 20 atoms): 23 to 81 s each on 8 vCPUs (AMD EPYC, Intel Xeon).", "search for the step's paths with the learned potential PET-MAD and D3(BJ) (128 atoms): 2,532 s on 16 vCPUs (AMD EPYC).", "r²SCAN+rVV10 search for saddles and their ends in our DFT code, with the learned potential PET-MAD choosing the steps, 2 runs (128 atoms): 3,136 to 9,126 s each on 16 vCPUs (AMD EPYC, Intel Xeon).", "rev-vdW-DF2 single point of a molecule in our DFT code, with a search for lower electronic states, 2 runs (1 to 12 atoms): 17 to 35 s each on 8 vCPUs (AMD EPYC, Intel Xeon).", "RPBE single point of a molecule in our DFT code, with a search for lower electronic states, 2 runs (1 to 12 atoms): 10 to 22 s each on 8 vCPUs (AMD EPYC, Intel Xeon).", "HSE06-D3(BJ) single point of a molecule in our DFT code, with a search for lower electronic states, 2 runs (1 to 12 atoms): 9 to 41 s each on 8 vCPUs (AMD EPYC, Intel Xeon).", "ωB97M-V single point of a molecule in our DFT code, with a search for lower electronic states, 2 runs (1 to 12 atoms): 31 to 309 s each on 8 vCPUs (AMD EPYC, Intel Xeon).", "rev-vdW-DF2 single point in our DFT code, with a search for lower electronic states, 2 runs (116 to 127 atoms): 57 to 141 s each on 16 vCPUs (AMD EPYC, Intel Xeon).", "RPBE single point in our DFT code, with a search for lower electronic states, 2 runs (116 to 127 atoms): 51 to 70 s each on 16 vCPUs (AMD EPYC, Intel Xeon).", "HSE06-D3(BJ) single point in our DFT code, with a search for lower electronic states (127 atoms): 27 s on one H200.", "ωB97M-V single point in our DFT code, with a search for lower electronic states, 2 runs (116 to 127 atoms): 447 to 551 s each on 16 vCPUs (AMD EPYC).", "HSE06-D3(BJ) single point in our DFT code, with a search for lower electronic states (116 atoms): 468 s on 16 vCPUs (Intel Xeon).", "r²SCAN+rVV10 force constants by finite differences in our DFT code, 6 runs (116 to 128 atoms): 727 to 5,571 s each on 16 vCPUs (AMD EPYC, Intel Xeon).", "r²SCAN+rVV10 force constants by finite differences in our DFT code, 2 runs (1 to 12 atoms): 34 to 445 s each on 8 vCPUs (AMD EPYC, Intel Xeon).", "rev-vdW-DF2 single points on 4 structures in our DFT code, with a search for lower electronic states (128 atoms): 766 s on 16 vCPUs (Intel Xeon).", "RPBE single points on 4 structures in our DFT code, with a search for lower electronic states (128 atoms): 173 s on 16 vCPUs (AMD EPYC).", "HSE06-D3(BJ) single points on 4 structures in our DFT code, with a search for lower electronic states (128 atoms): 1,487 s on 16 vCPUs (Intel Xeon).", "ωB97M-V single points on 4 structures in our DFT code, with a search for lower electronic states (128 atoms): 103 s on one H100."]}